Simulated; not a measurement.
{"formula": "Y3RhPt2", "space_group": "Cmmm", "property": "plasma frequency and Fermi velocity", "method": {"name": "r²SCAN", "program": "The DFT code and BoltzTraP2 26.3.1", "known_error": "In our tests on 28 metals, its plasma frequencies missed the measured ones by 13% in the median and were mostly too high, most of all in the magnets Fe and FeSn, at 1.7 and 2.6 times the measured."}, "notes": ["BoltzTraP2 interpolated the bands from 2498 irreducible k-points. The sums over the Fermi surface are at 300 K, without spin–orbit coupling. The plasma frequency is Drude's, unscreened. All electrons are taken to have one mean free path λ, which isn't calculated. Correlations that make electrons heavier are left out."], "structure": {"cell": {"a": 4.892, "b": 14.68, "c": 6.928}, "sites": [["Y", "4k", 0, 0, 0.2482], ["Y", "8n", 0, 0.3324, 0.2475], ["Rh", "4i", 0, 0.1691, 0], ["Pt", "2b", 0.5, 0, 0], ["Pt", "2c", 0.5, 0, 0.5], ["Pt", "4j", 0, 0.1654, 0.5]], "relaxed_in": "r²SCAN", "starting_structure": "a calculated one from the Alexandria database"}, "values": {"plasma_frequency_eV": 5.94, "rms_fermi_velocity_1e5_m_per_s": 7.75, "resistivity_times_mean_free_path_1e-16_ohm_m2": 11.0, "lowest_plasma_frequency_eV": 5.88, "highest_plasma_frequency_eV": 5.98, "resistivity_times_mean_free_path_along_best_axis_1e-16_ohm_m2": 10.8, "resistivity_times_mean_free_path_along_worst_axis_1e-16_ohm_m2": 11.2}, "ground_state": {"method": "r²SCAN", "program": "dft", "energy_above_hull_meV_per_atom": 51, "magnetic_order": "none"}, "notes_on_the_results": {"notes": ["The plasma frequency is 5.98 eV along a, 5.98 along c and 5.88 along b, with a root mean square of 5.94. On their own k-mesh, these sums have 0.47 states per eV and atom at the Fermi level.", "The resistivity times λ is 10.8 × 10⁻¹⁶ Ω m² along a, 11.0 along c and 11.2 along b, with a harmonic mean of 11.0."]}, "run_times": {"this_property": ["r²SCAN single point with band energies, 12 runs (12 atoms, 200 k-points): from 10 s (bands at 70 k-points) to 44 s (bands at 833 k-points) on 16 vCPUs (AMD EPYC), summing to 4.7 min.", "BoltzTraP2, band interpolation and Boltzmann transport, 5 runs (12 atoms): from 6 s (8 bands, 70 irreducible k-points) to 38 s (8 bands, 2,498 irreducible k-points) on 4 vCPUs (AMD EPYC), summing to 68 s.", "Together these used 80 vCPU-minutes."]}}